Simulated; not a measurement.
{"title": "GeH₂(g) + H* → GeH₃*, at a surface Ge atom on H-covered Ge(001)-2×1", "sort": "insertion in a surface bond", "process": "epitaxy on Ge from the vapour, or its doping, pretreatment or contamination", "equation": "GeH₂(g) + H* → GeH₃*", "surface": "H-covered Ge(001)-2×1: rows of dimers, eight to a cell. Each dangling bond bears H. The site is a surface Ge atom. In the equation, * marks a group on the surface.", "molecules": ["germylene"], "series": [{"series": "insertion in a surface bond, as the reaction changes (crystal: Ge; face: (001)-2×1; cover of the other sites: H; at a surface Ge atom)", "what_changes": "the reaction", "here": "GeH₂(g) + H* → GeH₃*"}, {"series": "insertion in a surface bond, as the crystal changes (reaction: GeH₂(g) + H* → GeH₃*; face: (001)-2×1; cover of the other sites: H)", "what_changes": "the crystal", "here": "Ge, at a surface Ge atom"}, {"series": "insertion in a surface bond, as the face changes (reaction: GeH₂(g) + H* → GeH₃*; crystal: Ge; cover of the other sites: H; at a surface Ge atom)", "what_changes": "the face", "here": "(001)-2×1"}, {"series": "insertion in a surface bond, as the site's atoms change (reaction: GeH₂(g) + H* → GeH₃*; crystal: Ge; face: (001)-2×1; cover of the other sites: H)", "what_changes": "the site's atoms", "here": "at a surface Ge atom"}], "method": {"slab": "The slab has 7 atomic layers, and was built at the bulk's r²SCAN+rVV10 lattice constants. Its lowest two layers are held, as is the underside's ending of H. The top's reconstruction and cover were chosen, and weren't tested against others. For this record DFT relaxed all but the 64 held atoms of the slab's 160 (Ge₁₁₂H₄₈), in a periodic cell of 16.00 by 16.00 Å at 90° (2.56 nm²) that is 27.5 Å high.", "dft": "Plane-wave PAW DFT in our DFT code, with a cutoff of 510 eV (around which the plane waves fade out), the single k-point (0.25, 0.25), Gaussian smearing of 0.02 eV and a dipole correction. Each gas is one molecule in a box, at the same cutoff. Structures were converged on r²SCAN+rVV10's own forces, to 0.03 eV/Å unless a doubt says otherwise, by our optimiser, in which a learned potential only chooses the next point. Each energy is then a single point with a search for lower electronic states, magnetic ones included. The values in HSE06-D3(BJ), rev-vdW-DF2, RPBE and ωB97M-V are such single points on r²SCAN+rVV10's structures, and not those methods' own minima or saddles. RPBE has no dispersion term, so can put a state that dispersion binds, as it does a large adsorbed molecule, far too high.", "search": "Paths were searched with the potential PET-MAD (PET-MAD-S 1.6, learned from r²SCAN without spin), with D3(BJ) added. From 1 choice of reacting atoms it relaxed 112 poses with the bonds half made, tried to climb from 16 of them to saddles, and drove the bonds from 10 other starts, and found 20 paths, repeats included. One of the lowest paths was then tried in DFT. A lower path, or another reaction altogether, may exist. Any barrier between the gas and the path's start wasn't searched for in DFT.", "clusters": "A value “on a cluster” is the slab's in ωB97M-V, plus the named method's less ωB97M-V's on H12Ge5, which is cut from each structure around the reacting atoms, with H on its 8 cut bonds. A gas is its own cluster. Those runs are our DFT code's, all-electron and scalar-relativistic, with the functionals in x2c-TZVPPall with added diffuse functions, and with no counterpoise correction. CCSD(T) is on restricted Hartree–Fock orbitals, with a frozen core and frozen natural orbitals, in x2c-TZVPPall, and MP2 adds the step to x2c-QZVPPall with diffuse functions, without extrapolating. Whatever the cluster leaves out, such as most of a molecule's binding by dispersion, stays the hybrid's. As a test of the cut, the change from r²SCAN+rVV10 to ωB97M-V in the reaction energy differs by 0.03 eV between cluster and slab, or 1% of that value.", "zero_point_terms": "They are harmonic, from the vibrations of 9 atoms at and around the reacting bonds, with all the others held. Each is for r²SCAN+rVV10's own states, and needn't suit a method whose value is between others."}, "known_errors": ["This sort of step hasn't been checked against measurements. Where 17 of our saddles' energies from the gas were set against experiments, mostly for small molecules on silicon and metals, r²SCAN+rVV10 was off by 0.38 eV on average (70% of their mean size), and too low in 16. On the same structures the error was 0.30 eV (55%) in rev-vdW-DF2, 0.28 eV (51%) in RPBE.", "In 94 random steps of this kind, a second search with two to four times the tries found a path more than 0.1 eV lower, or one with no barrier, in 6, where barriers averaged 1.0 eV. Six slower ones hadn't ended, and neither search can find a mechanism that wasn't among its routes.", "On our structures, mostly of non-metals, VASP's single points repeated 133 of r²SCAN+rVV10's barriers to 0.008 eV on average (1% of their mean size), and 159 reaction energies to 0.012 eV (1%). A finer k-mesh moved such values by under 0.01 eV on average (under 1%), and by 0.17 eV at most.", "Energies are electronic ones, extrapolated to no smearing, with no zero-point, thermal or entropy terms and no spin–orbit coupling. They hold for this slab and coverage, and the slab's size wasn't varied for this case."], "reacting_bonds": {"site_and_mechanism": "the Ge atom enters the Ge–H bond", "bonds_to_form": ["Ge161–Ge11", "Ge161–H159"], "bonds_to_break": ["Ge11–H159"]}, "outcome": "No barrier was found along this path. DFT followed it downhill to the reacted state. It starts 0.16 eV below the reactants apart, with the gas's nearest atom 3.1 Å from one of the surface's. The gas can also stay whole, as the adsorbed complex, and the barrier from that is unknown.", "values": [{"quantity": "barrier from the path's start to its end", "definition": "No saddle was found, in r²SCAN+rVV10. The other methods didn't test that.", "eV": {"r²SCAN+rVV10": 0.0}}, {"quantity": "adsorption energy", "definition": "The energy of the adsorbed complex less that of the reactants apart. It's negative where the gas binds, before it reacts. Only places near the reacting sites were searched.", "eV": {"r²SCAN+rVV10": -1.07, "CCSD(T) on a cluster": -0.87, "HSE06-D3(BJ)": -1.12, "rev-vdW-DF2": -0.98, "RPBE": -0.43, "ωB97M-V": -0.85}, "agreement": "The slab's 4 methods with dispersion agree on the sign, and span 0.27 eV, or 25% of r²SCAN+rVV10's value. RPBE, without dispersion, has the same sign as r²SCAN+rVV10.", "zero_point_term_to_add_eV": {"r²SCAN+rVV10": 0.08}}, {"quantity": "reaction energy", "definition": "The energy of the path's end less that of the reactants apart. It's negative where the step releases energy. The product is the minimum in which this path ends, and may not be the lowest.", "eV": {"r²SCAN+rVV10": -2.41, "CCSD(T) on a cluster": -2.25, "HSE06-D3(BJ)": -2.44, "rev-vdW-DF2": -2.13, "RPBE": -1.81, "ωB97M-V": -2.15}, "agreement": "The slab's 4 methods with dispersion agree on the sign, and span 0.31 eV, or 13% of r²SCAN+rVV10's value. RPBE, without dispersion, has the same sign as r²SCAN+rVV10.", "zero_point_term_to_add_eV": {"r²SCAN+rVV10": 0.14}}], "states": {"about": "All of these are r²SCAN+rVV10's, unless a key names another method. An atom's number is its place in the cell, and a bonded neighbour is any atom within about 1.3 times the sum of the covalent radii, which at a saddle can be a mere contact. Energies count from the surface before the step, with any arriving gas far away. Stiff vibrations are the harmonic ones above 1300 cm⁻¹, of the atoms around the reacting bonds alone. Bader's charges are left out where their basins were doubtful, and on a slab with covalent bonds between like atoms, where their signs can mislead. Löwdin's are on another scale, and are too positive by the electrons that their orbitals miss, as their mean shows. A slab's gap and edges are those of the whole thin slab at its k-points, surface states and underside included, so they aren't the material's own. Those points omit Γ, so they can overstate even the slab's gap, and serve only to compare states. Where a molecule has no bound empty level, its LUMO is a state of its box. The dipole is the whole cell's, and is positive where its positive end is on top.", "in_order": [{"state": "the surface before the step", "is": "a minimum", "lengths_Å": {"Ge11–H159": 1.54}, "stiff_vibrations_per_cm": [2048, 2054], "bonded_neighbours_Å": {"Ge11": "H159 1.54, Ge23 2.45, Ge27 2.45, Ge12 2.50", "H159": "Ge11 1.54"}, "loewdin_charges_e": {"Ge11": 0.1, "H159": -0.02, "mean of all atoms": 0.03}, "gap_eV": {"r²SCAN+rVV10": 1.78, "HSE06-D3(BJ)": 2.17}, "band_edges_from_the_vacuum_eV": {"r²SCAN+rVV10": {"highest_filled": -5.12, "lowest_empty": -3.34}, "HSE06-D3(BJ)": {"highest_filled": -5.29, "lowest_empty": -3.12}}, "dipole_e_Å": 0.2}, {"state": "the arriving gas", "is": "a molecule of GeH₂", "stiff_vibrations_per_cm": [1905, 1916], "bonded_neighbours_Å": {"Ge161": "H162 1.59, H163 1.59"}, "loewdin_charges_e": {"Ge161": 0.25, "mean of all atoms": 0.04}, "homo_lumo_gap_eV": {"r²SCAN+rVV10": 2.47, "HSE06-D3(BJ)": 3.18}}, {"state": "the adsorbed complex", "is": "a minimum off the path, the lowest that was found with the gas whole, which may lie at another site", "energy_eV": -1.07, "lengths_Å": {"Ge161–H159": 1.78, "Ge161–Ge11": 3.02}, "stiff_vibrations_per_cm": [1325, 1873, 1881, 2055], "bonded_neighbours_Å": {"Ge11": "H159 1.68, Ge23 2.43, Ge27 2.43, Ge12 2.51, Ge161 3.02", "H159": "Ge11 1.68, Ge161 1.78", "Ge161": "H163 1.59, H162 1.59, H159 1.78, Ge11 3.02"}, "loewdin_charges_e": {"Ge11": 0.19, "H159": -0.03, "Ge161": 0.06, "mean of all atoms": 0.03}, "gap_eV": {"r²SCAN+rVV10": 1.74, "HSE06-D3(BJ)": 2.13}, "dipole_e_Å": 0.04}, {"state": "the path's start", "is": "no minimum, but the point from which DFT's free relaxation began, as the potential's search placed it", "energy_eV": -0.16, "lengths_Å": {"Ge161–Ge11": 4.33, "Ge161–H159": 3.05, "Ge11–H159": 1.55}}, {"state": "the path's end", "is": "a minimum", "energy_eV": -2.41, "lengths_Å": {"Ge161–Ge11": 2.41, "Ge161–H159": 1.53, "Ge11–H159": 3.28}, "stiff_vibrations_per_cm": [2043, 2117, 2133, 2137], "bonded_neighbours_Å": {"Ge11": "Ge161 2.41, Ge23 2.45, Ge27 2.45, Ge12 2.50", "H159": "Ge161 1.53", "Ge161": "H163 1.53, H162 1.53, H159 1.53, Ge11 2.41"}, "loewdin_charges_e": {"Ge11": 0.01, "H159": -0.04, "Ge161": 0.28, "mean of all atoms": 0.03}, "gap_eV": {"r²SCAN+rVV10": 1.78, "HSE06-D3(BJ)": 2.17}, "dipole_e_Å": 0.2}]}, "structures": {"about": "Positions in Å of the reacting groups and the atoms that hold them, with the vacuum along +z. The slab is periodic in its plane, so two bonded atoms may be printed a cell apart. The minima and saddles are r²SCAN+rVV10's.", "the path's start": "Ge11 8.78 8.02 15.34; Ge12 11.27 8.01 15.33; Ge23 8.12 6.01 14.09; Ge27 8.13 10.01 14.07; H159 8.29 8.05 16.82; Ge161 9.20 9.27 19.47; H162 9.98 10.60 19.11; H163 10.55 8.57 19.91", "the path's end": "Ge11 8.75 8.00 15.35; Ge12 11.24 8.00 15.33; Ge23 8.12 6.00 14.07; Ge27 8.12 10.00 14.07; H159 6.42 8.02 17.66; Ge161 7.95 8.00 17.63; H162 8.47 9.24 18.36; H163 8.44 6.76 18.35"}, "run_times": ["relaxations with the learned potential PET-MAD and D3(BJ) (160 atoms): 31 s on 8 vCPUs (AMD EPYC).", "search for the step's paths with the learned potential PET-MAD and D3(BJ) (163 atoms): 3,146 s on 16 vCPUs (AMD EPYC).", "r²SCAN+rVV10 relaxation in our DFT code, with the learned potential PET-MAD choosing the steps, 4 runs (160 to 163 atoms): 102 to 1,193 s each on 16 vCPUs (AMD EPYC, Intel Xeon).", "r²SCAN+rVV10 single point in our DFT code, with a search for lower electronic states, 6 runs (160 to 163 atoms): 219 to 1,774 s each on 16 vCPUs (AMD EPYC, Intel Xeon).", "r²SCAN+rVV10 relaxation of a molecule in our DFT code, with the learned potential PET-MAD choosing the steps (3 atoms): 18 s on 8 vCPUs (AMD EPYC).", "r²SCAN+rVV10 single point of a molecule in our DFT code, with a search for lower electronic states (3 atoms): 21 s on 8 vCPUs (AMD EPYC).", "r²SCAN+rVV10 search for saddles and their ends in our DFT code, with the learned potential PET-MAD choosing the steps (163 atoms): 2,158 s on 16 vCPUs (Intel Xeon).", "rev-vdW-DF2 single point of a molecule in our DFT code, with a search for lower electronic states (3 atoms): 18 s on 8 vCPUs (AMD EPYC).", "RPBE single point of a molecule in our DFT code, with a search for lower electronic states (3 atoms): 14 s on 8 vCPUs (AMD EPYC).", "HSE06-D3(BJ) single point of a molecule in our DFT code, with a search for lower electronic states (3 atoms): 18 s on 8 vCPUs (AMD EPYC).", "ωB97M-V single point of a molecule in our DFT code, with a search for lower electronic states (3 atoms): 42 s on 8 vCPUs (AMD EPYC).", "rev-vdW-DF2 single point in our DFT code, with a search for lower electronic states (160 atoms): 142 s on 16 vCPUs (AMD EPYC).", "RPBE single point in our DFT code, with a search for lower electronic states (160 atoms): 141 s on 16 vCPUs (AMD EPYC).", "HSE06-D3(BJ) single point in our DFT code, with a search for lower electronic states (160 atoms): 40 s on one H200.", "ωB97M-V single point in our DFT code, with a search for lower electronic states (160 atoms): 113 s on one H200.", "rev-vdW-DF2 single points on 2 structures in our DFT code, with a search for lower electronic states (163 atoms): 1,490 s on 16 vCPUs (Intel Xeon).", "RPBE single points on 2 structures in our DFT code, with a search for lower electronic states (163 atoms): 713 s on 16 vCPUs (Intel Xeon).", "HSE06-D3(BJ) single points on 2 structures in our DFT code, with a search for lower electronic states (163 atoms): 109 s on one H100.", "ωB97M-V single points on 2 structures in our DFT code, with a search for lower electronic states (163 atoms): 262 s on one H100.", "r²SCAN+rVV10 force constants by finite differences in our DFT code, 3 runs (160 to 163 atoms): 910 to 2,474 s each on 16 vCPUs (AMD EPYC, Intel Xeon 6975P-C).", "r²SCAN+rVV10 force constants by finite differences in our DFT code (3 atoms): 59 s on 8 vCPUs (Intel Xeon).", "single points of a molecule or a capped cluster in HSE06-D3(BJ), ωB97M-V, r²SCAN+rVV10, in a triple-zeta basis, in our DFT code, 4 runs (3 to 17 atoms): 6 to 22 s each on 8 vCPUs (AMD EPYC, Intel Xeon).", "CCSD(T) of a molecule or a capped cluster in a triple-zeta basis, with MP2 in a quadruple-zeta one, in our DFT code, 3 runs (14 to 17 atoms): 45 to 379 s each on 16 vCPUs (AMD EPYC, Intel Xeon).", "CCSD(T) of a molecule or a capped cluster in a triple-zeta basis, with MP2 in a quadruple-zeta one, in our DFT code (3 atoms): 8 s on 8 vCPUs (Intel Xeon)."]}